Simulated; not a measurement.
{"formula": "RbGeB3O7", "space_group": "Pna2_1", "property": "electronic permittivity and Born charges", "method": {"name": "HSE06 perturbation theory, with the ions held, on the structure from r²SCAN", "program": "dft", "known_error": "In our tests of HSE06 on 19 crystals without moments, the electronic permittivity was typically 2% from the measured one, and at worst 35% too low."}, "notes": ["The indices and the reflectance, at normal incidence, hold well below the gap and above the vibrations, and the polarisability is by Clausius and Mossotti's relation. A single permittivity is a mean over directions, and the single index and the reflectance follow from the mean electronic permittivity. The principal indices are listed lowest first, and the birefringence is their spread.", "Tensors have x along a and y in the plane of a and b, and a Born tensor is that of the atom at its site's listed position, with a row for each direction of the field. An element's sites are numbered in the structure's order.", "The structure's stability wasn't tested in HSE06.", "The remaining notes are on the crystal's structure and ground state.", "The gap in r²SCAN is typically 20 to 30% too narrow, by our tests."], "structure": {"cell": {"a": 9.402, "b": 9.477, "c": 6.974}, "sites": [["Rb", "4a", 0.0166, 0.1729, 0], ["Ge", "4a", 0.241, 0.6007, 0.0175], ["B", "4a", 0.026, 0.2756, 0.5524], ["B", "4a", 0.1506, 0.4254, 0.3113], ["B", "4a", 0.1763, 0.4829, 0.6427], ["O", "4a", 0.0616, 0.3187, 0.3554], ["O", "4a", 0.0861, 0.1353, 0.5916], ["O", "4a", 0.0846, 0.3799, 0.6922], ["O", "4a", 0.1273, 0.7374, 0.0771], ["O", "4a", 0.1916, 0.4385, 0.1229], ["O", "4a", 0.2037, 0.5151, 0.4503], ["O", "4a", 0.2511, 0.0669, 0.2691]], "relaxed_in": "r²SCAN", "starting_structure": "a measured one from the Crystallography Open Database"}, "values": {"electronic_permittivity": 2.41, "refractive_index": 1.55, "principal_refractive_indices": [1.539, 1.545, 1.576], "birefringence": 0.037, "reflectance_below_the_gap": 0.047, "electronic_polarisability_Å3_per_formula_unit": 11.9, "electronic_permittivity_tensor": [[2.37, 0, 0], [0, 2.39, 0], [0, 0, 2.48]], "born_charges_e": [{"site": "Rb", "mean": 1.28, "tensor": [[1.18, 0.04, 0.01], [0, 1.29, -0.02], [0.03, 0, 1.36]]}, {"site": "Ge", "mean": 3.23, "tensor": [[3.27, -0.01, 0.06], [0.52, 3.05, 0.22], [-0.13, -0.26, 3.36]]}, {"site": "B1", "mean": 2.44, "tensor": [[2.8, -0.29, -0.09], [-0.24, 2.49, -0.15], [0.01, 0.05, 2.02]]}, {"site": "B2", "mean": 2.07, "tensor": [[1.41, 0.53, -0.29], [0.78, 1.79, -0.48], [-0.25, 0.08, 3.02]]}, {"site": "B3", "mean": 2.14, "tensor": [[1.56, 0.72, 0.06], [0.93, 1.99, 0.31], [0.42, 0.59, 2.87]]}, {"site": "O1", "mean": -1.56, "tensor": [[-1.31, -0.34, 0.31], [-0.46, -1.56, 0.47], [0.33, 0.37, -1.81]]}, {"site": "O2", "mean": -1.66, "tensor": [[-1.81, 0.62, 0.11], [0.67, -2.02, 0.09], [0.09, 0.09, -1.14]]}, {"site": "O3", "mean": -1.54, "tensor": [[-1.43, -0.53, 0], [-0.65, -1.8, -0.19], [-0.16, -0.36, -1.39]]}, {"site": "O4", "mean": -1.61, "tensor": [[-2.51, 0.19, -0.01], [0.18, -1.29, -0.12], [0.04, -0.05, -1.03]]}, {"site": "O5", "mean": -1.62, "tensor": [[-1.09, -0.13, 0.4], [-0.32, -1.47, 0.65], [0.45, 0.52, -2.31]]}, {"site": "O6", "mean": -1.49, "tensor": [[-0.85, -0.28, -0.07], [-0.36, -1.07, -0.16], [-0.12, -0.32, -2.54]]}, {"site": "O7", "mean": -1.68, "tensor": [[-1.22, 0.29, 0.3], [0.49, -1.39, -0.77], [0.5, -0.8, -2.43]]}]}, "ground_state": {"method": "r²SCAN", "program": "dft", "energy_above_hull_meV_per_atom": 0, "magnetic_order": "none"}, "run_times": {"this_property": ["HSE06 single point (48 atoms, 8 k-points): 69 s on 16 vCPUs (Intel Xeon).", "HSE06 DFPT permittivity and Born charges with their ground state (48 atoms, 8 k-points, further k-points of its own for the field's response): 90 s on 32 vCPUs (AMD EPYC).", "Together these used 66 vCPU-minutes."]}}